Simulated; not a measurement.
{"formula": "EuGa2As2O7", "space_group": "R32", "property": "magnetocrystalline anisotropy and orbital moments", "method": {"name": "r²SCAN with spin–orbit coupling, in the projected form, by second variation, and then self-consistently", "program": "dft", "known_error": "On insulators of Gd and Eu in our tests, the results that passed our checks missed the measured anisotropy by up to 0.4 meV for each such atom. r²SCAN has no unique form for spins that can tilt. On 60 random magnets with small cells, in the DFT code but with older PAW data and coarser k-meshes, the spin–orbit part in its multicollinear form, which we trust less, differed from the projected form's by a median of 21%, and had the other sign for 6."}, "notes": ["These values belong to the calculated collinear order, which may well not be the real one, and another order would have others.", "A half-filled f shell has next to no orbital moment, so its own anisotropy is small. In our tests on gadolinium and on compounds of it and of europium, the results that passed our checks missed the measured anisotropy by up to 0.4 meV for each such atom in insulators, in r²SCAN, and by up to 1.8 in metals, in PBEsol. Semilocal functionals put europium's filled f levels too high, so where they come near the Fermi level the miss can be larger. In our tests on its compounds they mostly came so near that no result passed them.", "The anisotropy is for 0 K, and includes the dipolar energy. We haven't tested the orbital moments against measurements.", "The remaining notes are on the crystal's structure and ground state.", "r²SCAN can make the volume of a compound of divalent Eu 5% too small.", "r²SCAN puts europium's filled 4f states too high, so the real gap may be much wider than r²SCAN's.", "r²SCAN can choose the wrong magnetic order, or give one to a crystal that really has none."], "caution": "Some of these results are doubtful; see the notes after them.", "values": {"anisotropy_constant_MJ_per_m3": 0.21, "anisotropy_energy_meV_per_magnetic_atom": 0.26, "easy_axis": "c", "direction_is_clear_of_the_known_error": false, "spin_magnetisation_T": 0.42, "orbital_moments_μB": {"spins along c": {"Eu": -0.015}, "spins along a": {"Eu": -0.01}}}, "structure": {"cell": {"a": 5.255, "c": 24.206}, "sites": [["Eu", "3a", 0, 0, 0], ["Ga", "6c", 0, 0, 0.4271], ["As", "6c", 0, 0, 0.231], ["O", "3b", 0, 0, 0.5], ["O", "18f", 0.0212, 0.3989, 0.9356]], "relaxed_in": "r²SCAN", "starting_structure": "a calculated one from the Alexandria database"}, "ground_state": {"method": "r²SCAN", "program": "dft", "energy_above_hull_meV_per_atom": 48, "magnetic_order": "ferromagnetic", "kind_of_order_is_decided_in_this_method": false}, "notes_on_the_results": {"notes": ["Spin–orbit coupling is added to the collinear state by second variation, and then self-consistently. In r²SCAN the spin moments within atomic spheres are Eu 6.79 μB. Without spin–orbit coupling, and on a rough k-mesh, the gap is about 0.7 eV. With the coupling, the narrowest in the self-consistent runs is 0.36 eV.", "The easy axis comes out as c. Spins at right angles to it, along a, cost 0.255 meV per magnetic atom more, so K = 0.212 MJ/m³, to within about 0.001 from the k-points and their smearing. K is less than semilocal functionals can miss by for half-filled f shells, so which direction is easier isn't settled.", "In meV per magnetic atom, the energy along a less that along c is made of +0.316 from spin–orbit coupling in second variation, +0.002 from making it self-consistent and −0.063 from the dipolar fields between the atoms (without a sample's shape). Half the change in each element's spin–orbit energy is Eu +0.373, Ga −0.007, As −0.046, O +0.001. That splits what two elements cause together equally between them, and would add up to the first part if second order were exact.", "Orbital moments are means over a site's atoms, projected on orthogonalised (Löwdin) atomic orbitals, in second variation, and positive where parallel to the atom's spin.", "The anisotropy field 2|K|/M would be 1.26 T and the hardness 1.22, but no field, magnetic hardness or energy product is given as a value, since K's sign isn't settled.", "The dipolar part is summed over the spin density of the run without spin–orbit coupling. It leaves out each atom's field on itself, taking an atom to be all the points that lie nearest to it. With touching spheres as the atoms, it would be −0.064 meV per magnetic atom, in place of −0.063.", "In its projected form, r²SCAN sees the spin density only along the direction that is being tested, so a tilt of the spins away from that direction has no exchange field.", "The finest k-mesh has 864 points, with a smearing of 0.05 eV. The directions are compared by their free energies at that smearing. The PAW data and the cutoff, of 594 eV, are the defaults of the DFT code.", "The remaining notes are on the crystal's structure and ground state.", "The magnetic order is undecided, since the lowest states are too close to rank with confidence."]}, "run_times": {"this_property": ["r²SCAN single point (12 atoms, 108 k-points, spin-polarised): 8 s on 16 vCPUs (Intel Xeon).", "NumPy and SciPy, dipolar sum over the spin density: 4 s on 16 vCPUs (Intel Xeon).", "r²SCAN single point with force-theorem magnetic anisotropy, continued from the converged state (12 atoms, 108 k-points, 864-point k-mesh for the non-self-consistent bands, spin-polarised): 46 s on 16 vCPUs (Intel Xeon).", "r²SCAN+SOC single point, 2 runs (12 atoms, 864 k-points, non-collinear): 1.7 to 4.0 min each on 16 vCPUs (Intel Xeon).", "Together these used 1.8 vCPU-hours."]}}